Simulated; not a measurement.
{"formula": "LiI", "space_group": "Fm-3m", "property": "band gap", "method": {"name": "HSE06, without phonons or spin–orbit coupling, but for the values that name the coupling", "program": "dft", "known_error": "In our tests on ten ionic halides to which it gave 4 to 6 eV, HSE06 was 1.1 to 2.6 eV narrower than the measured band gap."}, "notes": ["HSE06's band edges were sought on its k-mesh, at points where the ground state's bands lie at or near their edges, and where its own levels pointed to a narrower gap. So a place that symmetry doesn't fix is usually taken from those bands, and is only rough.", "The change that spin–orbit coupling makes to the gap is from HSE06 made self-consistent with it.", "Coordinates of k are in the reciprocal axes of the conventional cell."], "structure": {"cell": {"a": 5.965}, "sites": [["Li", "4a", 0, 0, 0], ["I", "4b", 0.5, 0.5, 0.5]], "relaxed_in": "r²SCAN+rVV10", "starting_structure": "a measured one from the Crystallography Open Database"}, "values": {"band_gap_eV": 5.31, "gap_type": "indirect", "valence_top_at": "near k = (0.17, 0.17, 0)", "conduction_bottom_at": "X", "least_direct_gap_eV": 5.39, "least_direct_gap_at": "Γ", "band_gap_with_spin_orbit_eV": 4.94, "least_direct_gap_with_spin_orbit_eV": 5.01}, "measured": ["The measured optical gap is 5.94 eV, the lowest exciton, at an unstated temperature, taken here to be of the form with space group Fm-3m (quoted on the web site homepages.ucl.ac.uk).", "A measured optical gap includes the effect of vibrations, which usually narrow it, by as much as 1 eV in the widest gaps. The exciton's binding lowers it too, and only some calculations include that. It can lie above a calculated one where the gap is indirect or forbidden, or where it is read from a Tauc plot, which depends on the kind of transition that is assumed.", "Measured: band gap 6.1 eV (rock salt, mostly low-temperature values).", "Measured: band gap 6.1 eV (NaCl structure).", "Measured: band gap 5.9 eV.", "Measured: band gap 6.0 eV."], "ground_state": {"method": "r²SCAN+rVV10", "program": "dft", "energy_above_hull_meV_per_atom": 0, "band_gap_eV": 4.96, "band_gap_with_spin_orbit_eV": 4.62, "magnetic_order": "none"}, "run_times": {"this_property": ["HSE06 single point with band energies, 2 runs (2 atoms): 6 s (5×5×5 k-mesh, bands at 3 k-points) and 6 s (4×4×4 k-mesh, bands at 1 k-point) on 16 vCPUs (AMD EPYC).", "HSE06+SOC single point with band energies (2 atoms, 4×4×4 k-mesh, bands at 1 k-point): 13 s on 16 vCPUs (AMD EPYC).", "Together these used 6.7 vCPU-minutes."]}}